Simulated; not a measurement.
{"formula": "SrBi2O4", "space_group": "C2/m", "property": "point defect", "of": {"defect": "Sn on Bi's site", "site": ["Bi", "4i", 0.4248, 0, 0.7258]}, "method": {"name": "DD-RSH-CAM supercell at one k-point, with the atoms relaxed from where r²SCAN+rVV10 left them after a search in PBEsol, and corrected for its size, with r²SCAN+rVV10's changes of energy in a larger supercell of 140 atoms", "program": "VASP 6.6.1, with our DFT code for the band gap and the permittivities, and pydefect 0.10.1 for the correction", "known_error": "Seventeen donors' levels were 0.19 eV from measured ones on average, but the six deeper than 0.1 eV were 0.4 off and the worst 1.7; those tests had no larger supercell and no relaxation in the hybrid."}, "notes": ["Only the nearest neighbours are listed, so longer bonds may be left out. An element's sites are numbered in the order in which the structure lists them.", "In our tests on nine oxides of Zn, Cd or main-group metals, DD-RSH-CAM's gap was always wider than the measured one, by 0.7 eV on average. So this gap may be too wide, and levels may lie nearer one edge or both than is given.", "The remaining notes are on the crystal's structure and ground state.", "Without spin–orbit coupling, a wide gap in r²SCAN+rVV10 of an oxide of Bi is typically within about 10% of the measured edge of absorption.", "With spin–orbit coupling a gap in r²SCAN+rVV10 is usually too narrow, so it needn't be nearer the real one than the gap without."], "structure": {"cell": {"a": 19.22, "b": 4.328, "c": 5.991, "beta": 93.55}, "sites": [["Sr", "4i", 0.2349, 0, 0.2605], ["Bi", "4i", 0.101, 0, 0.8121], ["Bi", "4i", 0.4248, 0, 0.7258], ["O", "4i", 0.0914, 0, 0.1713], ["O", "4i", 0.2056, 0, 0.8501], ["O", "4i", 0.3267, 0, 0.5764], ["O", "4i", 0.4057, 0, 0.0739]], "relaxed_in": "r²SCAN+rVV10", "starting_structure": "a calculated one from the Materials Project"}, "values": {"host_band_gap_eV": 4.81, "stable_charges": [1, -1], "transition_levels": [{"charges": "+1/-1", "above_valence_band_eV": 2.72, "below_conduction_band_eV": 2.09}]}, "ground_state": {"method": "r²SCAN+rVV10", "program": "our DFT code", "energy_above_hull_meV_per_atom": 0, "magnetic_order": "none"}, "notes_on_the_results": {"notes": ["Charges from +1 to −1 were calculated, in a supercell of 56 atoms whose images lie 10.5 Å apart. There, at one mean-value k-point, away from Γ, VASP relaxed 22 defect structures with PBEsol, and then, with r²SCAN+rVV10, the best at each charge that the defect held. A relaxation stops, often at its first step in the second functional, once it is predicted to gain under 4 meV more in the first or 8 meV in the second, and that gain is counted. One that runs out of steps may have up to 50 meV left. The size correction (after Kumagai and Oba) uses a static permittivity of 9 to 26 by axis. Each of two sites of Bi had its own search through the charges. The numbers here are for the site Bi2, on which the defect costs least in r²SCAN+rVV10, to within 0.05 eV, at a charge of +1.", "VASP then relaxed the perfect cell and three of the defect's structures in DD-RSH-CAM, on the same lattice but without dispersion forces. The perfect cell's atoms moved by up to 0.12 Å, which gained 0.67 eV, and the defect's structures were given the same moves beforehand. The valence-band top is the perfect cell's highest level, moved by r²SCAN's step from its k-point to the true top. The gap of 4.81 eV is DD-RSH-CAM's by our DFT code on r²SCAN's structure, plus the 0.23 eV by which relaxing widened it at the cell's k-point. These values leave out spin–orbit coupling, which narrows the ground state's gap by 0.17 eV. DD-RSH-CAM's share of exact exchange falls from 100% at short range to 22% at long range, which is the inverse of the crystal's electronic permittivity, and is half way between at 0.4 Å.", "With r²SCAN+rVV10, VASP also relaxed the states that are stable or nearly so in a larger supercell, of 140 atoms whose images lie 14.5 Å apart, and corrected them likewise. That changed their energies by +0.07 eV at +1, +0.01 eV at 0 and 0.00 eV at −1. DD-RSH-CAM wasn't run in that cell, and its energies at those charges are given the same changes.", "As the Fermi level rises through the gap, the defect's charge goes from +1 to −1. (+1/−1) lies 2.72 eV above the valence-band top and 2.09 eV below the conduction-band bottom. It takes more than one electron at once (negative U), and there the charge 0 lies 0.12 eV higher.", "Counting from the valence-band top, the study from r²SCAN+rVV10's energies, in HSE06's gap of 3.7 eV, has (+1/−1) at 2.08 eV. That puts (+1/−1) 1.65 eV below HSE06's conduction-band bottom.", "At a charge of −1, it has 4 O at 1.98 to 2.30 Å, where Bi had 4 O at 1.99 to 2.27 Å. At a charge of +1, it has 5 O at 1.94 to 2.09 Å, where Bi had 4 O at 1.99 to 2.27 Å, and lies 0.5 Å off the site, and 2 O atoms have moved 1.1 to 1.2 Å off their sites.", "The defect's own relaxation in DD-RSH-CAM gained 0.19 eV at +1, 0.02 eV at 0 and 0.03 eV at −1.", "The following capture's numbers are only for information, and aren't settled, since one of its two states isn't counted as stable. At a charge of −1 the defect can capture a hole from the valence-band top, which frees 2.60 eV. The atoms then move, by 4.1 amu^½ Å in mass-weighted distance, and give 0.93 eV to phonons, so the emission peaks at 1.67 eV. Of that relaxation, 0.28 eV is the correction for the cell's size, mostly for the ions' polarisation beyond it. The motion and its forces are only those within the cell. By the forces that set off that motion, the phonons' mean energy is 44 meV, and so the Huang–Rhys factor is 21. That makes the band 0.48 eV wide at half its height in the cold, and 0.57 eV at 300 K. The two states' parabolas cross 0.74 eV up, which is the classical barrier to capture without light. Any error in DD-RSH-CAM's gap passes into these energies. This capture is at the level (0/−1), 2.60 eV above the valence-band top and 2.21 eV below the conduction-band bottom. That isn't among the levels above, since the state at a charge of 0 misses being stable by 0.12 eV where it comes nearest. In that state, with one unpaired electron and 62% of the atoms' spin on one Sn and one O, it has 4 O at 1.93 to 2.15 Å, where Bi had 4 O at 1.99 to 2.27 Å.", "The levels on the other site are only for information, and are from r²SCAN+rVV10's energies in the first supercell, counted from HSE06's valence-band top. On Bi1 it costs 0.52 eV more in mid-gap, and has (+1/0) at 1.49 eV; (0/−1) at 1.79 eV."]}, "run_times": {"this_property": ["Our DFT code, r²SCAN DFPT permittivity and Born charges with their ground state (14 atoms, 36 k-points, further k-points of its own for the field's response): 13 s on 16 vCPUs (AMD EPYC).", "Our DFT code, RPA@r²SCAN dielectric matrix at one q-point with its ground state (14 atoms, 6 k-points, 1,038 empty bands, 150 eV screening cutoff): 34 s on 16 vCPUs (AMD EPYC).", "Our DFT code, DD-RSH-CAM single point (14 atoms, 25 k-points): 50 s on 16 vCPUs (AMD EPYC).", "Our DFT code, DD-RSH-CAM's screened stand-in single point with band energies (14 atoms, 25 k-points, bands at 9 k-points): 61 s on 16 vCPUs (AMD EPYC).", "Our DFT code, r²SCAN single point, 2 runs (14 atoms): 7 s (36 k-points) and 18 s (160 k-points) on 4 vCPUs (AMD EPYC).", "Our DFT code, r²SCAN single point with band energies (14 atoms, 36 k-points, bands at 94 k-points): 7 s on 16 vCPUs (AMD EPYC).", "Our DFT code, r²SCAN single point with band energies, 3 runs (14 atoms): from 8 s (100 k-points, bands at 4 k-points) to 13 s (36 k-points, bands at 32 k-points) on 4 vCPUs (AMD EPYC), summing to 32 s.", "Our DFT code, HSE06 single point with band energies (14 atoms, 25 k-points, bands at 9 k-points): 52 s on 16 vCPUs (AMD EPYC).", "Our DFT code, r²SCAN DFPT Γ-point phonons, permittivity and Born charges with their ground state (14 atoms, 36 k-points, further k-points of its own for the field's response): 56 s on 4 vCPUs (AMD EPYC 9R45).", "pydefect, finite-size charge corrections, 32 runs: 2 to 7 s each on 4 vCPUs (AMD EPYC), summing to 1.9 min.", "Its runs, timed or not, include those on the perfect crystal, and the semilocal search for the defect's structures."]}}